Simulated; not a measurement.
{"formula": "Rb2TaSBr5", "space_group": "I4mm", "property": "effective masses", "method": {"name": "r²SCAN+rVV10 without spin–orbit coupling or phonons, as the bare bands' conductivity masses, averaged over each edge's carriers at 300 K", "program": "The DFT code and BoltzTraP2 26.3.1", "known_error": "In our tests against HSE06 with spin–orbit coupling, r²SCAN's mean masses were 8% off for the electrons of 12 semiconductors and 13% off for the holes of nine, which were mostly too light."}, "notes": ["A carrier's mass is the harmonic mean over directions.", "The distance to the next band is the least at one k-point, among the states within 0.1 eV of the edge.", "Spin–orbit coupling on its heavy atoms can change the masses markedly.", "Spin–orbit coupling splits a degenerate valence top, and can make the holes' density-of-states mass lighter.", "Values are capped at 50 mₑ. A heavier mass is only rough, and the interpolation's noise can make it far too light.", "Coordinates of k are in the reciprocal axes of the conventional cell.", "The remaining notes are on the crystal's structure and ground state.", "The gap of a halide in r²SCAN+rVV10 is typically 25 to 35% too narrow, by our tests."], "values": {"electron_mass_mₑ": 1.4, "electron_masses_by_direction_mₑ": {"in the ab plane": 0.91, "along c": "over 50"}, "electron_density_of_states_mass_mₑ": 3.1, "effective_density_of_conduction_states_at_300_K_per_cm3": 1.4e+20, "conduction_bottom_at": "zone-boundary point k = (0, 0, 1)", "distance_to_the_next_conduction_band_eV": 0.67, "hole_mass_mₑ": 1.5, "hole_masses_by_direction_mₑ": {"in the ab plane": 2.4, "along c": 0.89}, "hole_density_of_states_mass_mₑ": 4.1, "effective_density_of_valence_states_at_300_K_per_cm3": 2.1e+20, "valence_top_at": "Γ", "distance_to_the_next_valence_band_eV": 0.0}, "structure": {"cell": {"a": 7.276, "c": 10.593}, "sites": [["Rb", "4b", 0, 0.5, 0], ["Ta", "2a", 0, 0, 0.2237], ["S", "2a", 0, 0, 0.0166], ["Br", "2a", 0, 0, 0.4861], ["Br", "8c", 0.2468, 0.2468, 0.2515]], "relaxed_in": "r²SCAN+rVV10", "starting_structure": "a calculated one from the Alexandria database"}, "ground_state": {"method": "r²SCAN+rVV10", "program": "dft", "energy_above_hull_meV_per_atom": 0, "magnetic_order": "none"}, "notes_on_the_results": {"notes": ["Electrons, whose edge lies at the zone-boundary point k = (0, 0, 1): 0.91 mₑ in the ab plane and 220 along c, with a harmonic mean of 1.37. Their density-of-states mass, with all bands and valleys, is 3.09 mₑ. At the edge's own wavevector, the next band lies 1.25 eV higher. Among the states within 0.1 eV of the edge, that vertical distance falls to about 0.67 eV.", "Two bands meet at the valence top, to within 5 meV."]}, "run_times": {"this_property": ["r²SCAN+rVV10 single point with band energies (9 atoms, 75 k-points, bands at 27 k-points): 13 s on 4 vCPUs (Intel Xeon).", "r²SCAN+rVV10 single point with band energies, 4 runs (9 atoms, 75 k-points): from 7 s (bands at 247 k-points) to 12 s (bands at 320 k-points) on 16 vCPUs (AMD EPYC), summing to 37 s.", "BoltzTraP2, band interpolation and Boltzmann transport (9 atoms, 5 bands, 399 irreducible k-points): 4 s on 4 vCPUs (Intel Xeon).", "Together these used 11 vCPU-minutes."]}}